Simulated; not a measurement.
{"formula": "NbRu2P12", "space_group": "C2/c", "property": "electric field gradients and quadrupole couplings", "method": {"name": "r²SCAN", "program": "dft", "known_error": "In our tests on 74 crystals, 83 quadrupole couplings of various elements lay typically 10% from the measured ones, and within 25% four times in five, though small ones can be far off."}, "notes": ["The gradients are for atoms at rest. Vzz is the tensor's principal value of largest size. A coupling is the size of eQVzz/h, for the isotope's tabulated quadrupole moment Q (Stone, IAEA, INDC(NDS)-0833, 2021). A site's number counts its element's sites in the structure's order."], "values": {"sites": {"Nb": {"Vzz_1e21_V_per_m2": -4.71, "asymmetry": 0.38, "Vzz_axis": "at 51° to its shortest bond (to P)", "isotope": "93Nb", "quadrupole_coupling_size_MHz": 36.5, "highest_NQR_line_MHz": 6.01}, "Ru": {"Vzz_1e21_V_per_m2": 6.18, "asymmetry": 0.68, "isotope": "101Ru", "quadrupole_coupling_size_MHz": 68.8, "highest_NQR_line_MHz": 19.2}, "P1": {"Vzz_1e21_V_per_m2": -6.91, "asymmetry": 0.71}, "P2": {"Vzz_1e21_V_per_m2": -5.32, "asymmetry": 0.06}, "P3": {"Vzz_1e21_V_per_m2": -8.86, "asymmetry": 0.5}, "P4": {"Vzz_1e21_V_per_m2": -6.53, "asymmetry": 0.77}, "P5": {"Vzz_1e21_V_per_m2": 4.63, "asymmetry": 0.44}, "P6": {"Vzz_1e21_V_per_m2": -5.79, "asymmetry": 0.23}}}, "structure": {"cell": {"a": 16.417, "b": 5.853, "c": 10.824, "beta": 115.88}, "sites": [["Nb", "4e", 0, 0.1948, 0.25], ["Ru", "8f", 0.1792, 0.3101, 0.0467], ["P", "8f", 0.0275, 0.4571, 0.9236], ["P", "8f", 0.0619, 0.1459, 0.6651], ["P", "8f", 0.1138, 0.0637, 0.5033], ["P", "8f", 0.152, 0.3209, 0.2455], ["P", "8f", 0.1753, 0.3281, 0.8289], ["P", "8f", 0.2275, 0.3108, 0.5755]], "relaxed_in": "r²SCAN", "starting_structure": "a guess, made by putting other elements into another crystal's structure, and relaxing or resizing it with learned potentials"}, "ground_state": {"method": "r²SCAN", "program": "dft", "energy_above_hull_meV_per_atom": 23, "magnetic_order": "none"}, "notes_on_the_results": {"notes": ["By Löwdin's projections, Nb's d orbitals hold 4.46 electrons, and dxy + dx²−y² − (dxz + dyz)/2 − dz² is −0.35, with z along the axis of Vzz. These counts move charge from anions to cations, so they compare only between sites with like neighbours, and to about 0.03 electron. A positive imbalance makes Vzz more positive, but uneven p orbitals, which aren't counted, often outweigh it.", "At Ru, P1, P2, P3, P4, P5 and P6, a coarser mesh of k-points may change the gradient by up to a quarter, or by 0.04 × 10²¹ V/m² where it is small."]}, "run_times": {"this_property": ["r²SCAN single point with electric field gradients, 2 runs (30 atoms): 13 s (108 k-points) and 24 s (240 k-points) on 16 vCPUs (AMD EPYC).", "r²SCAN single point (30 atoms, 200 k-points): 32 s on 16 vCPUs (AMD EPYC).", "Together these used 18 vCPU-minutes."]}}